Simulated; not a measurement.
{"formula": "Sc5Ru6Sb", "space_group": "Immm", "property": "Mössbauer parameters", "of": {"nucleus": "121Sb"}, "method": {"name": "r²SCAN", "program": "dft", "known_error": "In our tests its isomer shifts missed 16 measured ones by 0.5 mm/s on average, and its quadrupole couplings missed 83 measured ones of various elements, three of them Sb's, by 10% in the median."}, "notes": ["The parameters are for atoms at rest. Velocities are for the γ ray of 37.13 keV. The coupling is eQVzz, for the ground level's tabulated quadrupole moment Q of −543 mb (Stone, IAEA, INDC(NDS)-0833, 2021).", "The isomer shift is against InSb, from the density at the nucleus by a straight line that is fitted to the measured shifts of 16 sites. In our tests that line put InSb itself at +0.47 mm/s, and not at zero. How well it ranks similar crystals hasn't been tested.", "Spin–orbit coupling is left out, which can move the gradients at and beside Sb. In our tests it moved some heavy elements' by next to nothing, and Bi's in Bi₂Se₃ by over half."], "values": {"sites": {"Sb": {"isomer_shift_mm_per_s": 3.43, "quadrupole_coupling_mm_per_s": 0.8, "Vzz_1e21_V_per_m2": -1.83, "asymmetry": 0.17, "Vzz_axis": "along c"}}}, "structure": {"cell": {"a": 4.505, "b": 6.4, "c": 13.509}, "sites": [["Sc", "2a", 0, 0, 0], ["Sc", "4i", 0, 0, 0.3365], ["Sc", "4j", 0.5, 0, 0.1683], ["Ru", "4h", 0, 0.2484, 0.5], ["Ru", "8l", 0, 0.2509, 0.165], ["Sb", "2d", 0.5, 0, 0.5]], "relaxed_in": "r²SCAN", "starting_structure": "a guess, made by putting other elements into another crystal's structure, and relaxing or resizing it with learned potentials"}, "ground_state": {"method": "r²SCAN", "program": "dft", "energy_above_hull_meV_per_atom": 0, "magnetic_order": "none"}, "notes_on_the_results": {"notes": ["By Löwdin's projections, Sb's valence shell holds 1.42 s and 3.35 p electrons, of which the p orbital along the axis of Vzz holds 1.13 electrons, and the two across it 1.11 each on average. These counts move charge from anions to cations, so they compare only between sites with like neighbours, and to about 0.03 electron. In our tests an imbalance of under 0.2 electron followed the gradient poorly. In a few test crystals an s electron was worth about −19 mm/s of shift, and a p electron +1."]}, "run_times": {"this_property": ["r²SCAN single point with electric field gradients, 2 runs (12 atoms): 12 s (480 k-points) and 14 s (960 k-points) on 16 vCPUs (AMD EPYC).", "r²SCAN single point (12 atoms, 480 k-points): 16 s on 16 vCPUs (AMD EPYC).", "Together these used 11 vCPU-minutes."]}}